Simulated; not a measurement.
{"stack_from_the_bottom_up": "Cu(111) | ScAl(110)", "subject": "The electrical resistance and the adhesion of a clean, sharp join of two conductors, as at the floor of a via in a chip's wiring.", "series": ["Sharp joins with Cu(111) (what changes is the other conductor, and with it the match of the lattices)", "Sharp joins with ScAl(110) (what changes is the other conductor, and with it the match of the lattices)"], "method": {"structure": "Plane-wave PAW r²SCAN in our DFT code, at 0 K, with a smooth cutoff centred on 450 eV and no spin–orbit coupling. The slab has 170 atoms and 112 Å², with vacuum beyond it and a dipole correction. Its crystals share one plane lattice, at which each bulk was relaxed along the normal. Each lead's outer planes keep that bulk's spacing, and the upper ones move as one block. The rest was relaxed with 8 k-points in the plane and 0.2 eV of Gaussian smearing, without spin.", "search": "The learned potentials PET-MAD-XS and PET-MAD proposed forms, in 360 relaxations and short anneals. Those varied each crystal's translation and twin, and the number of each lead's atoms at its face (by whole formula units), which come from or go to its bulk. 2 of 2 independent searches ended within 0.01 J/m² of PET-MAD's lowest. r²SCAN relaxed 6 forms, and the lowest that kept both leads' crystals whole is given. The faces, their terminations and orientation, and the repeat were chosen, and not searched. The interfaces were kept sharp, so mixing and reaction weren't tried.", "resistance": "Landauer transmission at zero bias between two semi-infinite perfect crystals, from plane-wave PAW DFT in our DFT code, in r²SCAN, PBEsol and LAK (the meta-GGA of Lebeda, Aschebrock and Kümmel), all on one structure. The junction's potential comes from a slab of 326 atoms, with about 15 Å or more of each crystal, k-points that span 38 Å or more, a Gaussian smearing of 0.1 eV and no search for lower electronic states. Each crystal's potential comes from a bulk run of its own. The plane waves fade out smoothly around 450 eV in r²SCAN, 360 eV in PBEsol and 570 eV in LAK. The conductance per area, G, is averaged over the electrons' energies at 300 K, with the atoms at rest, and is summed over 52 inequivalent k-points in r²SCAN, on a fixed mesh of 10×10. With G₁ and G₂ the perfect crystals' ballistic conductances, the specific resistance is 1/G − (1/G₁ + 1/G₂)/2, a formula that takes the arriving electrons' directions to be randomised. 1 fΩ m² is 10⁻¹⁵ Ω m².", "adhesion": "The work of adhesion parts two materials. A bare lead is left with a perfect, pure face, for which any atoms come from or go to its bulk. Each half keeps the stack's plane lattice, and was shaken and relaxed by r²SCAN, with no search for reconstructions. The energies are single points with 16 k-points and 0.15 eV of smearing, extrapolated to none, each with a search for lower electronic states, which tries other magnetic orders in r²SCAN only. PBEsol and RPBE use r²SCAN's structures, scaled evenly to their own mean volume of the two leads."}, "checks_and_errors": {"resistance": "This method missed its lab check. On sharp joins of 27 pairs of elemental metals, the main method differed from the resistances measured in cold, mostly sputtered multilayers by a factor of 1.8 on average, with 16 too high, and several off by over threefold. A magnet counted by a quarter of the sum of its two spins' resistances. Without the 4 pairs that mix most in those samples the mean factor was 1.6. Where two pairs' measurements differ by over 75%, it ordered them rightly 83% of the time. Through a layer of h-BN it was many orders of magnitude under the one measurement, whose transferred sheet may not have been in clean contact. We found no usable measurement for a conducting liner, a residue or a compound's join. As a second code, SIESTA with TBtrans repeated 88 of our smaller junctions in PBEsol, on the same structures and by the same formula. Of those, 53 had a liner or residue, and 81 were drawn at random. It gave no result on 2 more. It hadn't finished 2 more. Our DFT code's whole resistance differed from SIESTA's by a median 1.9%, and by at most 17%.", "adhesion": "Works of adhesion missed our lab check, on 12 similar pairs, nearly all with Cu. Clean cells at 0 K differed from the measurements, most of which were made hot, by 99% of their size on average (10 too high).", "our_tests_of_these_stacks": "In 12 stacks, longer leads with refined k-points moved the resistance by under 4%, but by 9% through graphene. In eight, denser k-points moved the work by under 1%. Relaxing 4 Å more of each lead moved the work by up to 3%, and the resistance by up to 4% in six joins and by 5, 9 and 21% through three crystalline films. In 12 joins drawn at random, a search of twice the effort from another seed found a form over 0.01 J/m² lower once, by 0.02 J/m². Another orientation can change both values far more. ", "limits": "A real join is often rough, mixed or contaminated. A small repeat has no widely spaced misfit dislocations, and fixes the crystals' orientation and strain."}, "layers_in_r²SCAN": {"lower Cu": {"crystal": "fcc", "surface_cells": 20, "principal_strains_in_the_plane_percent": [0.9, -0.1], "strain_along_the_normal_percent": -0.3}, "upper ScAl": {"crystal": "CsCl type", "surface_cells": 7, "principal_strains_in_the_plane_percent": [0.1, -0.9], "strain_along_the_normal_percent": 0.4, "least_angle_between_its_closest_rows_and_those_of_the_crystal_below_deg": 6}, "atoms_added_to_the_lower_and_the_upper_lead's_perfect_face": [0, 0]}, "resistance": {"by_method": {"r²SCAN": {"specific_resistance_fOhm_m2": 2.77, "conductance_per_fOhm_m2": 0.2219, "perfect_crystal's_ballistic_conductance_per_fOhm_m2": {"lower Cu": 1.11, "upper ScAl": 0.387}, "percent_of_channels_reflected": {"lower Cu": 80.0, "upper ScAl": 42.7}, "percent_that_must_reflect_for_want_of_a_channel_at_the_same_wavevector_of_this_cell": {"lower Cu": 65.0, "upper ScAl": 0.0}, "change_in_the_resistance_on_every_other_k_point_percent": -2.7}, "PBEsol": {"specific_resistance_fOhm_m2": 2.72, "conductance_per_fOhm_m2": 0.224, "perfect_crystal's_ballistic_conductance_per_fOhm_m2": {"lower Cu": 1.11, "upper ScAl": 0.386}, "percent_of_channels_reflected": {"lower Cu": 79.8, "upper ScAl": 42.0}, "percent_that_must_reflect_for_want_of_a_channel_at_the_same_wavevector_of_this_cell": {"lower Cu": 65.0, "upper ScAl": 0.0}, "change_in_the_resistance_on_every_other_k_point_percent": -2.3}, "LAK": {"specific_resistance_fOhm_m2": 2.89, "conductance_per_fOhm_m2": 0.2148, "perfect_crystal's_ballistic_conductance_per_fOhm_m2": {"lower Cu": 1.11, "upper ScAl": 0.379}, "percent_of_channels_reflected": {"lower Cu": 80.7, "upper ScAl": 43.4}, "percent_that_must_reflect_for_want_of_a_channel_at_the_same_wavevector_of_this_cell": {"lower Cu": 66.0, "upper ScAl": 0.0}, "change_in_the_resistance_on_every_other_k_point_percent": -1.0}}, "range_across_methods_as_percent_of_their_mean": 6.1, "what_it_adds_to_a_via_of_10_by_10_nm_in_r²SCAN_ohm": 27.7, "specific_resistance_if_the_join_scattered_every_electron_at_random_from_r²SCAN's_leads_fOhm_m2": 1.74}, "adhesion": {"lower Cu | upper ScAl": {"work_of_adhesion_J_m2": {"r²SCAN": 2.66, "PBEsol": 2.83, "RPBE": 2.07}, "work_functions_of_the_parted_faces_in_r²SCAN_eV": {"lower half": 4.83, "upper half": 3.72}}}, "other_low_forms": [{"r²SCAN_energy_over_the_given_form_J_m2": 0.005, "r²SCAN_specific_resistance_fOhm_m2": 2.76}], "bonds_and_charges_in_r²SCAN": {"lower Cu | upper ScAl": {"spacing_of_the_two_first_layers_A": 2.21, "their_ranges_of_heights_A": [0.35, 0.25], "pairs_of_the_two_materials": {"Cu-Al": {"shortest_A": 2.38, "within_3.04_A": {"per_nm2": 19.7, "mean_A": 2.63}}, "Cu-Sc": {"shortest_A": 2.53, "within_3.32_A": {"per_nm2": 23.3, "mean_A": 2.87}}}, "atoms_at_the_interface": {"lower Cu": {"Cu": {"atoms": 20, "mean_bader_charge_e": -0.34}}, "upper ScAl": {"Sc": {"atoms": 7, "mean_bader_charge_e": 1.37}, "Al": {"atoms": 7, "mean_bader_charge_e": -0.37}}}}, "the leads' deeper relaxed planes": {"lower Cu": {"Cu": {"atoms": 40, "mean_bader_charge_e": 0.0}}, "upper ScAl": {"Sc": {"atoms": 14, "mean_bader_charge_e": 1.28}, "Al": {"atoms": 14, "mean_bader_charge_e": -1.29}}}, "net_bader_charge_e_per_nm2": {"lower Cu": -6.1, "upper ScAl": 6.1}}, "structure": {"about": "The relaxed slab. Its first 40 atoms and its next 28 are perfect crystal, which the lower and the upper lead continue.", "cell_A": [[10.1123, 0.0, 0.0], [-1.1938, 11.0349, 0.0], [0.0, 0.0, 34.0]], "atoms_A": [["Cu", 5.04, 2.983, 8.559], ["Cu", 3.79, 5.19, 8.559], ["Cu", 2.54, 7.397, 8.559], ["Cu", 1.29, 9.604, 8.559], ["Cu", 1.234, 0.776, 8.559], ["Cu", -0.016, 2.983, 8.559], ["Cu", 8.846, 5.19, 8.559], ["Cu", 7.596, 7.397, 8.559], ["Cu", 6.346, 9.604, 8.559], ["Cu", 6.29, 0.776, 8.559], ["Cu", 7.568, 2.983, 8.559], ["Cu", 6.318, 5.19, 8.559], ["Cu", 5.068, 7.397, 8.559], ["Cu", 3.818, 9.604, 8.559], ["Cu", 3.762, 0.776, 8.559], ["Cu", 2.512, 2.983, 8.559], ["Cu", 1.262, 5.19, 8.559], ["Cu", 0.012, 7.397, 8.559], ["Cu", 8.874, 9.604, 8.559], ["Cu", 8.818, 0.776, 8.559], ["Cu", 3.772, 3.729, 6.5], ["Cu", 2.522, 5.936, 6.5], ["Cu", 1.272, 8.143, 6.5], ["Cu", 0.022, 10.35, 6.5], ["Cu", -0.034, 1.522, 6.5], ["Cu", 8.828, 3.729, 6.5], ["Cu", 7.578, 5.936, 6.5], ["Cu", 6.328, 8.143, 6.5], ["Cu", 5.078, 10.35, 6.5], ["Cu", 5.022, 1.522, 6.5], ["Cu", 6.3, 3.729, 6.5], ["Cu", 5.05, 5.936, 6.5], ["Cu", 3.8, 8.143, 6.5], ["Cu", 2.55, 10.35, 6.5], ["Cu", 2.494, 1.522, 6.5], ["Cu", 1.244, 3.729, 6.5], ["Cu", -0.006, 5.936, 6.5], ["Cu", 8.856, 8.143, 6.5], ["Cu", 7.606, 10.35, 6.5], ["Cu", 7.55, 1.522, 6.5], ["Sc", 0.72, 8.444, 24.212], ["Sc", 6.328, 10.02, 24.212], ["Sc", 3.017, 0.562, 24.212], ["Sc", 8.625, 2.138, 24.212], ["Sc", 4.12, 3.715, 24.212], ["Sc", -0.384, 5.291, 24.212], ["Sc", 5.224, 6.868, 24.212], ["Al", 2.42, 6.079, 24.212], ["Al", 8.028, 7.656, 24.212], ["Al", 3.524, 9.232, 24.212], ["Al", -0.981, 10.809, 24.212], ["Al", 5.821, 1.35, 24.212], ["Al", 1.317, 2.927, 24.212], ["Al", 6.924, 4.503, 24.212], ["Sc", 8.58, 9.232, 26.604], ["Sc", 4.075, 10.809, 26.604], ["Sc", 0.765, 1.35, 26.604], ["Sc", 6.373, 2.927, 26.604], ["Sc", 1.868, 4.503, 26.604], ["Sc", 7.476, 6.079, 26.604], ["Sc", 2.972, 7.656, 26.604], ["Al", 0.168, 6.868, 26.604], ["Al", 5.776, 8.444, 26.604], ["Al", 1.271, 10.02, 26.604], ["Al", 8.073, 0.562, 26.604], ["Al", 3.569, 2.138, 26.604], ["Al", 9.177, 3.715, 26.604], ["Al", 4.672, 5.291, 26.604], ["Cu", 8.989, 0.786, 14.734], ["Cu", 7.726, 3.009, 14.764], ["Cu", 6.292, 5.035, 14.862], ["Cu", 5.083, 7.231, 14.873], ["Cu", 3.903, 9.404, 14.828], ["Cu", 3.893, 0.617, 14.783], ["Cu", 2.491, 2.872, 14.754], ["Cu", 1.193, 5.23, 14.662], ["Cu", -0.017, 7.452, 14.656], ["Cu", 8.977, 9.675, 14.531], ["Cu", 1.411, 0.626, 14.68], ["Cu", 0.091, 2.992, 14.767], ["Cu", 8.835, 5.259, 14.804], ["Cu", 7.617, 7.511, 14.847], ["Cu", 6.431, 9.699, 14.884], ["Cu", 6.409, 0.867, 14.861], ["Cu", 4.968, 2.892, 14.765], ["Cu", 3.696, 5.096, 14.708], ["Cu", 2.522, 7.238, 14.53], ["Cu", 1.412, 9.454, 14.658], ["Cu", 7.621, 1.518, 12.699], ["Cu", 6.334, 3.68, 12.722], ["Cu", 5.08, 5.894, 12.71], ["Cu", 3.847, 8.084, 12.661], ["Cu", 2.636, 10.297, 12.663], ["Cu", 2.585, 1.463, 12.65], ["Cu", 1.297, 3.695, 12.657], ["Cu", -0.017, 5.909, 12.617], ["Cu", 8.848, 8.123, 12.62], ["Cu", 7.612, 10.338, 12.636], ["Cu", 0.05, 1.498, 12.681], ["Cu", 8.89, 3.723, 12.673], ["Cu", 7.568, 5.926, 12.754], ["Cu", 6.332, 8.136, 12.752], ["Cu", 5.121, 10.343, 12.766], ["Cu", 5.091, 1.475, 12.691], ["Cu", 3.806, 3.672, 12.664], ["Cu", 2.545, 5.847, 12.557], ["Cu", 1.283, 8.09, 12.585], ["Cu", 0.116, 10.31, 12.558], ["Cu", 6.328, 2.242, 10.624], ["Cu", 5.077, 4.446, 10.631], ["Cu", 3.827, 6.646, 10.596], ["Cu", 2.574, 8.853, 10.601], ["Cu", 2.536, 0.024, 10.579], ["Cu", 1.275, 2.226, 10.613], ["Cu", 0.016, 4.429, 10.597], ["Cu", 8.846, 6.643, 10.606], ["Cu", 7.598, 8.857, 10.607], ["Cu", 7.556, 0.044, 10.623], ["Cu", 8.854, 2.239, 10.617], ["Cu", 7.589, 4.449, 10.646], ["Cu", 6.34, 6.662, 10.642], ["Cu", 5.095, 8.871, 10.644], ["Cu", 5.057, 0.03, 10.619], ["Cu", 3.812, 2.228, 10.61], ["Cu", 2.549, 4.414, 10.571], ["Cu", 1.28, 6.634, 10.578], ["Cu", 0.025, 8.844, 10.566], ["Cu", 10.09, 0.032, 10.605], ["Sc", 7.407, 6.101, 17.115], ["Sc", 2.868, 7.755, 16.981], ["Sc", 8.642, 9.15, 16.986], ["Sc", 4.104, 10.797, 17.104], ["Sc", 0.62, 1.457, 17.025], ["Sc", 6.354, 2.93, 17.053], ["Sc", 1.981, 4.411, 17.016], ["Al", 9.176, 3.843, 16.877], ["Al", 4.711, 5.401, 16.885], ["Al", 0.11, 6.583, 16.866], ["Al", 5.759, 8.45, 16.92], ["Al", 1.288, 10.316, 16.872], ["Al", 7.994, 0.47, 16.909], ["Al", 3.527, 2.017, 16.865], ["Sc", 5.188, 6.889, 19.385], ["Sc", 0.7, 8.449, 19.293], ["Sc", 6.324, 10.007, 19.391], ["Sc", 3.0, 0.587, 19.383], ["Sc", 8.596, 2.154, 19.355], ["Sc", 4.117, 3.711, 19.345], ["Sc", -0.402, 5.282, 19.385], ["Al", 6.898, 4.515, 19.492], ["Al", 2.398, 6.086, 19.409], ["Al", 8.017, 7.662, 19.475], ["Al", 3.493, 9.239, 19.472], ["Al", -0.999, 10.813, 19.411], ["Al", 5.81, 1.349, 19.487], ["Al", 1.299, 2.937, 19.465], ["Sc", 2.969, 7.64, 21.826], ["Sc", 8.576, 9.25, 21.827], ["Sc", 4.062, 10.807, 21.834], ["Sc", 0.764, 1.337, 21.817], ["Sc", 6.369, 2.927, 21.845], ["Sc", 1.862, 4.52, 21.818], ["Sc", 7.48, 6.083, 21.835], ["Al", 4.678, 5.279, 21.783], ["Al", 0.162, 6.897, 21.767], ["Al", 5.773, 8.444, 21.802], ["Al", 1.27, 9.993, 21.765], ["Al", 8.062, 0.573, 21.786], ["Al", 3.566, 2.155, 21.789], ["Al", 9.174, 3.703, 21.791]]}, "run_times": ["r²SCAN relaxation of a bulk crystal, in our DFT code (1 atoms): 5 s on 8 vCPUs (AMD EPYC).", "r²SCAN relaxation of a bulk crystal, in our DFT code (2 atoms): 6 s on 16 vCPUs (AMD EPYC).", "r²SCAN relaxation of the bulk crystals on their common plane lattice, in our DFT code (1 atoms): 40 s on 16 vCPUs (AMD EPYC).", "search for the stack's forms with the learned potentials PET-MAD-XS and PET-MAD, 2 runs (170 atoms): 538 to 690 s each on 16 vCPUs (AMD EPYC).", "r²SCAN relaxation of the stack, in our DFT code, 2 runs (168 to 170 atoms): 23 to 24 s each on one H100.", "r²SCAN relaxation of the stack, in our DFT code, 4 runs (167 to 170 atoms): 243 to 703 s each on 32 vCPUs (AMD EPYC, Intel Xeon).", "r²SCAN single point of a strained bulk crystal, in our DFT code (1 atoms): 43 s on 16 vCPUs (AMD EPYC).", "r²SCAN single point, in our DFT code, 2 runs (170 atoms): 143 to 159 s each on one H100.", "r²SCAN relaxation of one of the parted halves, in our DFT code, 2 runs (70 to 100 atoms): 120 to 150 s each on 16 vCPUs (AMD EPYC, Intel Xeon).", "r²SCAN single point, in our DFT code, 2 runs (70 to 100 atoms): 1,268 to 2,133 s each on 16 vCPUs (AMD EPYC, Intel Xeon).", "PBEsol relaxation of a bulk crystal, in our DFT code (1 atoms): 5 s on 8 vCPUs (AMD EPYC).", "PBEsol relaxation of a bulk crystal, in our DFT code (2 atoms): 7 s on 16 vCPUs (AMD EPYC).", "PBEsol single point, in our DFT code, 2 runs (70 to 100 atoms): 233 to 443 s each on 16 vCPUs (AMD EPYC).", "RPBE relaxation of a bulk crystal, in our DFT code (1 atoms): 5 s on 8 vCPUs (AMD EPYC).", "RPBE relaxation of a bulk crystal, in our DFT code (2 atoms): 7 s on 16 vCPUs (AMD EPYC).", "RPBE single point, in our DFT code, 2 runs (70 to 100 atoms): 289 to 781 s each on 16 vCPUs (AMD EPYC).", "PBEsol single point, in our DFT code (170 atoms): 49 s on one H100.", "RPBE single point, in our DFT code (170 atoms): 47 s on one H100.", "r²SCAN transmission in our DFT code, 2 runs (326 atoms): 177 to 180 s each on one H100.", "PBEsol transmission in our DFT code (326 atoms): 153 s on one H100.", "LAK transmission in our DFT code (326 atoms): 256 s on one H100."]}